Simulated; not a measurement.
{"formula": "Ca3WN3", "space_group": "Cmcm", "property": "electric field gradients and quadrupole couplings", "method": {"name": "r²SCAN", "program": "dft", "known_error": "In our tests on 74 crystals, none a known magnet or with a U, 83 quadrupole couplings lay typically 10% from the measured ones, but small ones can be far off, and in four salts with nearly degenerate d orbitals Fe's Mössbauer splittings were mostly 1.6 to 3 times too large."}, "notes": ["The gradients are for atoms at rest. Vzz is the tensor's principal value of largest size. A coupling is the size of eQVzz/h, for the isotope's tabulated quadrupole moment Q (Stone, IAEA, INDC(NDS)-0833, 2021). A site's number counts its element's sites in the structure's order.", "Spin–orbit coupling is left out, which can move the gradients at and beside W. In our tests it moved some heavy elements' by next to nothing, and Bi's in Bi₂Se₃ by over half.", "We haven't compared a gradient at W with measurement, so the known error doesn't cover it.", "The gradients are those of the magnetic state, whose order, uneven filling of the orbitals or slight distortion can give a site a gradient or an asymmetry that the structure's symmetry forbids. Where it makes a site's atoms differ, the largest is given. An NQR line leaves out the hyperfine field of that order, which would split it."], "caution": "Some of these results are doubtful; see the notes after them.", "structure": {"cell": {"a": 8.582, "b": 10.424, "c": 5.167}, "sites": [["Ca", "4c", 0, 0.11, 0.25], ["Ca", "8g", 0.2132, 0.3873, 0.25], ["W", "4c", 0, 0.694, 0.25], ["N", "4c", 0, 0.8741, 0.25], ["N", "8g", 0.2011, 0.6209, 0.25]], "relaxed_in": "r²SCAN", "starting_structure": "a guess, made by putting other elements into another crystal's structure, and relaxing or resizing it with learned potentials"}, "values": {"sites": {"Ca1": {"Vzz_1e21_V_per_m2": -0.84, "asymmetry": 0.74, "isotope": "43Ca", "quadrupole_coupling_size_MHz": 0.825, "highest_NQR_line_MHz": 0.166}, "Ca2": {"Vzz_1e21_V_per_m2": -0.85, "asymmetry": 0.21, "isotope": "43Ca", "quadrupole_coupling_size_MHz": 0.842, "highest_NQR_line_MHz": 0.18}, "W": {"Vzz_1e21_V_per_m2": 62.4, "asymmetry": 0.66}, "N1": {"Vzz_1e21_V_per_m2": 4.14, "asymmetry": 0.33, "Vzz_axis": "along c", "isotope": "14N", "quadrupole_coupling_size_MHz": 2.04, "highest_NQR_line_MHz": 1.7}, "N2": {"Vzz_1e21_V_per_m2": -3.79, "asymmetry": 0.76, "Vzz_axis": "at 13° to its shortest bond (to W)", "isotope": "14N", "quadrupole_coupling_size_MHz": 1.88, "highest_NQR_line_MHz": 1.76}}}, "ground_state": {"method": "r²SCAN", "program": "dft", "energy_above_hull_meV_per_atom": 22, "magnetic_order": "ferromagnetic", "kind_of_order_is_decided_in_this_method": false}, "notes_on_the_results": {"notes": ["By Löwdin's projections, N1's p orbital along the axis of Vzz holds 1.32 electrons, and the two across it 1.45 each on average; N2's p orbital along the axis of Vzz holds 1.47 electrons, and the two across it 1.39 each on average. These counts move charge from anions to cations, so they compare only between sites with like neighbours, and to about 0.03 electron. In our tests an imbalance of under 0.2 electron followed the gradient poorly.", "At Ca1, Ca2 and W, a coarser mesh of k-points may change the gradient by up to a quarter, or by 0.04 × 10²¹ V/m² where it is small.", "The remaining notes are on the crystal's structure and ground state.", "Learned potentials relaxed some other structures of this formula and put them higher, and DFT didn't calculate them, so one may still be lower.", "The magnetic order is undecided, since a rougher run with opposed spins, which are slight within the atomic spheres, ended near or below parallel spins and wasn't followed up. DFT often gives a metal weak moments that the real one lacks, so this one's may not be real."]}, "run_times": {"this_property": ["r²SCAN single point with electric field gradients, 2 runs (14 atoms, spin-polarised): 29 s (360 k-points) and 60 s (768 k-points) on 16 vCPUs (AMD EPYC).", "r²SCAN single point (14 atoms, 360 k-points, spin-polarised): 40 s on 16 vCPUs (AMD EPYC).", "Together these used 34 vCPU-minutes."]}}